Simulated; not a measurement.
{"formula": "La6Ru2RhPt", "space_group": "R3", "property": "plasma frequency and Fermi velocity", "method": {"name": "r²SCAN", "program": "The DFT code and BoltzTraP2 26.3.1", "known_error": "In our tests on 28 metals, its plasma frequencies missed the measured ones by 13% in the median and were mostly too high, most of all in the magnets Fe and FeSn, at 1.7 and 2.6 times the measured."}, "notes": ["BoltzTraP2 interpolated the bands from 371 irreducible k-points. The sums over the Fermi surface are at 300 K, without spin–orbit coupling. The plasma frequency is Drude's, unscreened. All electrons are taken to have one mean free path λ, which isn't calculated. Correlations that make electrons heavier are left out."], "structure": {"cell": {"a": 7.206, "c": 19.683}, "sites": [["La", "9b", 0.0005, 0.3266, 0], ["La", "9b", 0.0121, 0.6763, 0.1685], ["Ru", "3a", 0, 0, 0.0877], ["Ru", "3a", 0, 0, 0.5892], ["Rh", "3a", 0, 0, 0.2485], ["Pt", "3a", 0, 0, 0.7502]], "relaxed_in": "r²SCAN", "starting_structure": "a calculated one from the Alexandria database"}, "values": {"plasma_frequency_eV": 2.49, "rms_fermi_velocity_1e5_m_per_s": 3.73, "resistivity_times_mean_free_path_1e-16_ohm_m2": 31.0, "lowest_plasma_frequency_eV": 2.4, "highest_plasma_frequency_eV": 2.66, "resistivity_times_mean_free_path_along_best_axis_1e-16_ohm_m2": 28.2, "resistivity_times_mean_free_path_along_worst_axis_1e-16_ohm_m2": 32.6}, "ground_state": {"method": "r²SCAN", "program": "dft", "energy_above_hull_meV_per_atom": 60, "magnetic_order": "none"}, "notes_on_the_results": {"notes": ["The plasma frequency is 2.40 eV in the ab plane and 2.66 along c, with a root mean square of 2.49. On their own k-mesh, these sums have 0.50 states per eV and atom at the Fermi level.", "The resistivity times λ is 32.6 × 10⁻¹⁶ Ω m² in the ab plane and 28.2 along c, with a harmonic mean of 31.0."]}, "run_times": {"this_property": ["r²SCAN single point with band energies, 5 runs (10 atoms, 196 k-points): from 21 s (bands at 56 k-points) to 61 s (bands at 320 k-points) on 16 vCPUs (AMD EPYC), summing to 3.5 min.", "BoltzTraP2, band interpolation and Boltzmann transport, 3 runs (10 atoms, 6 bands): from 3 s (56 irreducible k-points) to 4 s (371 irreducible k-points) on 4 vCPUs (AMD EPYC), summing to 10 s.", "Together these used 57 vCPU-minutes."]}}